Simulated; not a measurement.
{"formula": "TmFe4Al8", "space_group": "I4/mmm", "property": "magnetic ground state among collinear orders", "method": {"name": "r²SCAN", "program": "our DFT code", "known_error": "On metals of V to Ni other than oxides and halides in our tests, it told rightly whether a magnet has a net moment or is an antiferromagnet in 82 of 96, made strong magnets' net moments 14% too large on average, and gave moments to 13 of 22 that have no magnetic order. Its competing phases and elements may have used one too. Put on one zero, their energies agreed within 0.13 meV per atom in nine of ten, but about one magnetic run in fifty ended in another state."}, "notes": ["The moments are spins alone, and a site's is that within a sphere whose radius is about 0.4 of its atom's shortest bond.", "A label such as Al1 counts that element's sites, in the structure's order.", "Moments that are too large can reverse the polarisation's sign, as they do in iron.", "Tm is calculated as trivalent, with its 4f electrons held in the core, so their moment and levels are left out. Its PAW file is pslibrary's, regenerated with an added f projector that was set by agreement with VASP.", "In our tests r²SCAN made most magnetic metals' net moments too large, a few by over half. A weak moment can be several times too large, and even a large one may not be real."], "caution": "Some of these results are doubtful; see the notes after them.", "structure": {"cell": {"a": 8.676, "c": 4.988}, "sites": [["Tm", "2a", 0, 0, 0], ["Fe", "8f", 0.25, 0.25, 0.25], ["Al", "8i", 0.3406, 0, 0], ["Al", "8j", 0.2788, 0.5, 0]], "relaxed_in": "r²SCAN", "starting_structure": "a calculated one from the Materials Project"}, "values": {"magnetic_order_without_4f_moments": "ferromagnetic", "kind_of_order_is_decided_in_this_method": false, "net_moment_without_4f_moments_μB_per_formula_unit": 6.93, "magnetisation_without_4f_moments_T": 0.43, "site_moments_without_4f_moments_μB": {"Tm": -0.11, "Fe": 1.97, "Al1": -0.04, "Al2": -0.05}, "spin_polarisation_at_fermi_level_percent_without_4f_moments": -45, "list_of_orders": [{"order": "parallel spins", "energy_meV_per_magnetic_atom": 0}, {"order": "spins opposed in none of the Fe–Fe pairs at 2.49 Å and all at 4.34 Å", "energy_meV_per_magnetic_atom": 5.9}, {"order": "spins opposed in none of the Fe–Fe pairs at 2.49 Å and half at 4.34 Å", "energy_meV_per_magnetic_atom": 9.7}, {"order": "spins opposed in half of the Fe–Fe pairs at 2.49 Å and half at 4.34 Å", "energy_meV_per_magnetic_atom": 106}, {"order": "spins opposed in all of the Fe–Fe pairs at 2.49 Å and all at 4.34 Å", "energy_meV_per_magnetic_atom": 275}]}, "ground_state": {"method": "r²SCAN", "program": "our DFT code", "energy_above_hull_meV_per_atom": 0}, "notes_on_the_results": {"notes": ["By their coarse meshes of k-points, the list's energies can be several meV off.", "The polarisation is averaged over about 0.1 eV, and is negative since it favours the minority spin.", "The magnetic order is undecided, since the lowest states are too close to rank with confidence. One of them has opposed spins and no net moment, and the values are for another.", "This is the lowest state found from 15 collinear starts. The list's distances and energies, per Fe, are from rougher runs with fewer k-points, on the structure relaxed from parallel spins. With the two compared states relaxed and with the full k-points, the best other state lies 4.0 meV per Fe higher. The list leaves out further states, from +113 up."]}}